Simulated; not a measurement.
{"material": "amorphous Ta₀.₆Ti₀.₄O₂.₃ on InGaAs₂", "family": "amorphous insulators on silicon, germanium and other cubic channels", "design": {"channel": "InGaAs2", "host": "Ta", "guest": "Ti", "share": 0.4, "nitrogen": 0}, "what": "one periodic stack of amorphous Ta₀.₆Ti₀.₄O₂.₃ and InGaAs₂(001), with two interfaces", "formula": "Ga24In24Ta24Ti16As40O104", "method": "A stack is periodic, with two abrupt interfaces on InGaAs₂(001), and has no native oxide, interlayer, hydrogen or fixed charge. Both of the channel's faces end in Ga and In. The insulator has just enough extra anions to take the electrons of the faces' cut bonds. The channel is an unstrained, ordered cell of eight atoms, and not a random alloy. The insulator was melted and quenched between the faces by the learned potential PET-MAD, with every mass set to 25 u, under restraints that keep the channel whole, its back bonds free of anions, the anions apart and the film unpolarised. Then r²SCAN relaxed it for up to about eight steps at one k-point, with the channel's inner planes held, and lined up the two sides by the potentials at their atoms. The insulator's edges are medians over 6 cells of the glass alone, which PET-MAD quenched and r²SCAN relaxed. They are from PBE0 with 1/ε∞ of exact exchange, in one snapshot of PET-MAD's zero-point and 300 K vibrations. The channel's edges are HSE06's at r²SCAN's lattice, with the valence edge raised as spin–orbit coupling raises r²SCAN's. The code is our DFT code, but for the channel's lattice and spin–orbit shift and the glass's ε∞, which are VASP's.", "check_against_measurements": {"summary": "This method failed its check, against internal photoemission from one group on 12 channels and photoemission from seven groups on silicon. Between channels, a change in the insulator's conduction edge over the channel's valence edge was 0.68 eV off (root mean square), where 0.5 was allowed and predicting no change gives 0.70. A change of insulator was 0.69 eV off for electrons, against 0.64, and 0.87 for holes, against 0.92. Without silica, both were about twice as far off as predicting no change. Against internal photoemission, the conduction edges of insulators other than silica lay 0.5 eV too low on silicon, on average, and 0.5 eV too high on germanium. Barriers for holes were 0.7 eV too high on average, and Al₂O₃'s and HfO₂'s on silicon 0.9 to 2.3 eV too high. Nine of the alloy channels weren't compared, SiGe among them. The channel's gap, which the barrier for electrons subtracts, is unchecked, as are the density, the permittivity and the bonds.", "properties": {}}, "caveats": ["The potential feels no long-range field, and it sets where the ions near the interface end up, and so the interface's dipole. Melting eight pairs again in r²SCAN moved their mean barriers by up to 0.7 eV, and the standard errors leave that out.", "A stack has a gap if r²SCAN gives it over 0.3 eV at its one k-point. The others are averaged in, and the mean is unsound if they are the majority.", "By our own rule, a cell is partly crystallised if its cations' strongest Bragg peak is over half a perfect crystal's. Glassy ones have 0.15 to 0.4 of it, and some lie between.", "The hybrid's gaps of these glasses can miss those of real films by about 2 eV either way. Silica's is 9.9 eV against a measured 8.9 (Afanas'ev and Stesmans, 2000)."], "this_stack": {"electron_barrier_ev": 2.039, "hole_barrier_ev": 2.742, "r2scan_gap_at_one_k_point_ev": 1.476}, "mean_of_all_stacks": {"electron_barrier_ev": 1.822, "hole_barrier_ev": 2.96, "percent_with_a_gap": 100.0}, "partly_crystallised": false, "strongest_bragg_peak_of_the_cations": 0.324, "mean_atom_of_the_channel_faces": {"bonds_to_insulator_anions": 2.25, "bonds_to_insulator_cations": 0.188, "bonds_along_the_face": 0.0, "share_with_under_four_bonds": 0.0}, "largest_force_left_ev_angstrom": 0.464, "quench_ps": 13.8, "structure_from_learned_potential": {"lattice_angstrom": [[11.782, 0.0, 0.0], [0.0, 11.782, 0.0], [0.0, 0.0, 32.895]], "sites_fractional": [["Ga", 0.025, 0.0041, 0.4339], ["In", 0.2091, 0.2209, 0.4523], ["Ga", 0.9531, 0.4682, 0.442], ["In", 0.2951, 0.7658, 0.4498], ["Ga", 0.468, 0.0171, 0.4554], ["In", 0.8014, 0.2225, 0.457], ["Ga", 0.5341, 0.5141, 0.4494], ["In", 0.778, 0.7787, 0.4415], ["As", 0.1117, 0.3747, 0.4052], ["As", 0.3736, 0.1355, 0.4045], ["As", 0.1329, 0.8551, 0.4017], ["As", 0.4037, 0.6241, 0.4034], ["As", 0.6298, 0.3563, 0.4118], ["As", 0.8931, 0.1218, 0.3955], ["As", 0.6081, 0.8915, 0.4089], ["As", 0.8757, 0.623, 0.3982], ["Ga", 0.0052, 0.2563, 0.3563], ["In", 0.2532, 0.0004, 0.3582], ["Ga", 0.0019, 0.7461, 0.3571], ["In", 0.2529, 0.5018, 0.3605], ["Ga", 0.5023, 0.2546, 0.3616], ["In", 0.7439, 0.9975, 0.3578], ["Ga", 0.5065, 0.7573, 0.3591], ["In", 0.7371, 0.4882, 0.3588], ["As", 0.1151, 0.125, 0.3134], ["As", 0.385, 0.375, 0.3134], ["As", 0.1151, 0.625, 0.3134], ["As", 0.385, 0.875, 0.3134], ["As", 0.6151, 0.125, 0.3134], ["As", 0.885, 0.375, 0.3134], ["As", 0.6151, 0.625, 0.3134], ["As", 0.885, 0.875, 0.3134], ["Ga", 0.0, 0.0, 0.2686], ["In", 0.25, 0.25, 0.2686], ["Ga", 0.0, 0.5, 0.2686], ["In", 0.25, 0.75, 0.2686], ["Ga", 0.5, 0.0, 0.2686], ["In", 0.75, 0.25, 0.2686], ["Ga", 0.5, 0.5, 0.2686], ["In", 0.75, 0.75, 0.2686], ["As", 0.1151, 0.375, 0.2238], ["As", 0.385, 0.125, 0.2238], ["As", 0.1151, 0.875, 0.2238], ["As", 0.385, 0.625, 0.2238], ["As", 0.6151, 0.375, 0.2238], ["As", 0.885, 0.125, 0.2238], ["As", 0.6151, 0.875, 0.2238], ["As", 0.885, 0.625, 0.2238], ["Ga", 0.0, 0.25, 0.1791], ["In", 0.25, 0.0, 0.1791], ["Ga", 0.0, 0.75, 0.1791], ["In", 0.25, 0.5, 0.1791], ["Ga", 0.5, 0.25, 0.1791], ["In", 0.75, 0.0, 0.1791], ["Ga", 0.5, 0.75, 0.1791], ["In", 0.75, 0.5, 0.1791], ["As", 0.1151, 0.125, 0.1343], ["As", 0.385, 0.375, 0.1343], ["As", 0.1151, 0.625, 0.1343], ["As", 0.385, 0.875, 0.1343], ["As", 0.6151, 0.125, 0.1343], ["As", 0.885, 0.375, 0.1343], ["As", 0.6151, 0.625, 0.1343], ["As", 0.885, 0.875, 0.1343], ["Ga", 0.9891, 0.01, 0.0882], ["In", 0.2423, 0.2581, 0.0871], ["Ga", 0.0057, 0.4921, 0.0891], ["In", 0.2414, 0.7582, 0.0914], ["Ga", 0.4934, 0.0119, 0.0922], ["In", 0.737, 0.2652, 0.0876], ["Ga", 0.4987, 0.5049, 0.0897], ["In", 0.7517, 0.7499, 0.0885], ["As", 0.1129, 0.3795, 0.0367], ["As", 0.3982, 0.1482, 0.0452], ["As", 0.1127, 0.8889, 0.0459], ["As", 0.3651, 0.6165, 0.0497], ["As", 0.6187, 0.4033, 0.0392], ["As", 0.8676, 0.1423, 0.0417], ["As", 0.6001, 0.8824, 0.0506], ["As", 0.8915, 0.6162, 0.046], ["Ga", 0.963, 0.2779, 0.9943], ["In", 0.2671, 0.0099, 0.0084], ["Ga", 0.0461, 0.714, 0.0112], ["In", 0.2674, 0.498, 0.9904], ["Ga", 0.4953, 0.2886, 0.9945], ["In", 0.7305, 0.0009, 0.0033], ["Ga", 0.4537, 0.7716, 0.0151], ["In", 0.7633, 0.5195, 0.9882], ["Ta", 0.8525, 0.8174, 0.9497], ["O", 0.3977, 0.8715, 0.7871], ["O", 0.2912, 0.7455, 0.7124], ["O", 0.1588, 0.8224, 0.8078], ["O", 0.6527, 0.0406, 0.6906], ["O", 0.3797, 0.4673, 0.8572], ["O", 0.9802, 0.3517, 0.8881], ["O", 0.213, 0.3359, 0.7831], ["Ta", 0.0848, 0.6783, 0.8222], ["O", 0.3913, 0.3783, 0.9683], ["O", 0.7866, 0.9632, 0.8414], ["Ti", 0.7593, 0.472, 0.7964], ["O", 0.875, 0.3755, 0.7822], ["Ta", 0.1069, 0.5803, 0.7211], ["O", 0.1597, 0.8793, 0.9358], ["O", 0.8761, 0.3845, 0.9655], ["O", 0.015, 0.1875, 0.9518], ["Ta", 0.324, 0.9128, 0.9261], ["Ta", 0.8998, 0.2232, 0.7721], ["Ta", 0.1, 0.857, 0.5669], ["O", 0.4477, 0.3187, 0.5544], ["O", 0.7023, 0.7374, 0.8812], ["O", 0.7522, 0.27, 0.8987], ["O", 0.349, 0.7065, 0.5081], ["Ta", 0.3697, 0.6244, 0.8821], ["Ti", 0.3148, 0.9658, 0.5996], ["O", 0.2182, 0.5862, 0.7665], ["O", 0.4378, 0.4696, 0.4896], ["O", 0.1384, 0.5036, 0.6307], ["O", 0.6121, 0.5961, 0.8225], ["O", 0.9954, 0.5794, 0.4793], ["Ti", 0.3473, 0.4195, 0.527], ["Ti", 0.8601, 0.9497, 0.5092], ["Ta", 0.6378, 0.1718, 0.7217], ["O", 0.3017, 0.5272, 0.9246], ["O", 0.2005, 0.3209, 0.9377], ["O", 0.3137, 0.9436, 0.8683], ["O", 0.2958, 0.7375, 0.9136], ["O", 0.4397, 0.2796, 0.811], ["O", 0.0343, 0.2077, 0.8027], ["O", 0.7787, 0.8037, 0.5101], ["O", 0.0152, 0.5467, 0.5682], ["O", 0.0332, 0.4543, 0.7174], ["Ta", 0.6508, 0.7027, 0.5253], ["Ti", 0.8338, 0.389, 0.9056], ["O", 0.5841, 0.3998, 0.8695], ["Ta", 0.602, 0.7681, 0.9304], ["Ti", 0.3281, 0.3691, 0.9089], ["Ta", 0.2961, 0.5479, 0.6275], ["O", 0.3031, 0.0549, 0.9472], ["O", 0.7738, 0.78, 0.7109], ["O", 0.392, 0.4208, 0.6406], ["O", 0.8744, 0.3704, 0.4726], ["Ta", 0.2424, 0.4625, 0.8154], ["O", 0.1144, 0.916, 0.6978], ["Ta", 0.6639, 0.0537, 0.8229], ["Ti", 0.4027, 0.1842, 0.5363], ["O", 0.7377, 0.6019, 0.5612], ["Ta", 0.9738, 0.9767, 0.7136], ["O", 0.252, 0.6306, 0.841], ["O", 0.6872, 0.8739, 0.619], ["O", 0.8998, 0.8553, 0.8966], ["O", 0.9217, 0.894, 0.7566], ["O", 0.1262, 0.7337, 0.5283], ["O", 0.0601, 0.6849, 0.678], ["O", 0.5378, 0.6962, 0.5669], ["Ta", 0.5492, 0.76, 0.8042], ["Ti", 0.587, 0.2499, 0.9012], ["O", 0.4288, 0.2624, 0.8991], ["O", 0.2427, 0.0775, 0.7965], ["O", 0.9906, 0.9467, 0.5422], ["O", 0.4909, 0.1065, 0.5006], ["O", 0.5451, 0.7051, 0.9774], ["Ti", 0.1805, 0.2112, 0.8179], ["O", 0.2633, 0.5439, 0.6932], ["Ta", 0.53, 0.7653, 0.6235], ["O", 0.4462, 0.8776, 0.5883], ["O", 0.0757, 0.6962, 0.8794], ["O", 0.0856, 0.5168, 0.8206], ["Ti", 0.6512, 0.5413, 0.8752], ["O", 0.5868, 0.2238, 0.9552], ["Ta", 0.2203, 0.8178, 0.6697], ["O", 0.2116, 0.343, 0.8595], ["O", 0.1999, 0.4706, 0.507], ["O", 0.334, 0.9179, 0.6552], ["Ti", 0.4126, 0.8273, 0.5279], ["Ti", 0.814, 0.817, 0.8524], ["Ta", 0.0941, 0.5785, 0.5216], ["O", 0.3493, 0.1036, 0.5817], ["O", 0.8016, 0.0848, 0.5005], ["O", 0.7556, 0.6942, 0.9604], ["O", 0.4922, 0.6988, 0.756], ["O", 0.6396, 0.3878, 0.7832], ["O", 0.3573, 0.8641, 0.9857], ["O", 0.6013, 0.122, 0.8677], ["Ti", 0.7335, 0.5553, 0.6143], ["Ti", 0.5035, 0.4026, 0.8147], ["O", 0.1674, 0.651, 0.9806], ["O", 0.1034, 0.0926, 0.4681], ["O", 0.1397, 0.1421, 0.8697], ["O", 0.3713, 0.9097, 0.4769], ["O", 0.9878, 0.7283, 0.9577], ["O", 0.2121, 0.709, 0.6246], ["Ta", 0.3743, 0.5984, 0.7352], ["O", 0.6443, 0.4385, 0.6344], ["O", 0.6983, 0.9003, 0.9464], ["O", 0.7964, 0.1496, 0.804], ["O", 0.5611, 0.8344, 0.5096], ["O", 0.9227, 0.7363, 0.822], ["O", 0.7802, 0.2283, 0.7258], ["O", 0.26, 0.8977, 0.5509], ["O", 0.9769, 0.1263, 0.7304], ["O", 0.5809, 0.9195, 0.8182], ["O", 0.8799, 0.5637, 0.636], ["O", 0.5279, 0.6207, 0.9044], ["Ta", 0.8467, 0.7337, 0.7605], ["O", 0.5968, 0.1137, 0.772], ["O", 0.7931, 0.4828, 0.8533], ["O", 0.725, 0.4989, 0.9255], ["O", 0.9117, 0.9111, 0.4596], ["O", 0.8822, 0.9051, 0.9946], ["O", 0.316, 0.52, 0.5725], ["O", 0.0018, 0.7611, 0.5978], ["O", 0.6308, 0.616, 0.4783], ["Ta", 0.2778, 0.9286, 0.8135], ["O", 0.8646, 0.9614, 0.6741], ["Ti", 0.5233, 0.4125, 0.6675], ["O", 0.4859, 0.8685, 0.9179], ["O", 0.4495, 0.7328, 0.846], ["Ta", 0.0887, 0.2495, 0.9068], ["Ta", 0.0239, 0.6169, 0.6239], ["O", 0.7243, 0.7767, 0.7964], ["O", 0.4178, 0.6621, 0.6389], ["O", 0.7949, 0.5844, 0.7598], ["O", 0.392, 0.4953, 0.7817], ["O", 0.1541, 0.9323, 0.615], ["O", 0.292, 0.2628, 0.5072], ["O", 0.5529, 0.832, 0.6771], ["Ta", 0.7038, 0.8911, 0.6735], ["O", 0.4872, 0.5182, 0.7062], ["Ti", 0.1351, 0.7314, 0.9297], ["O", 0.5436, 0.2746, 0.6947], ["O", 0.6568, 0.6657, 0.6366], ["O", 0.0116, 0.6731, 0.7599]]}, "structure_after_r2scan": {"lattice_angstrom": [[11.782, 0.0, 0.0], [0.0, 11.782, 0.0], [0.0, 0.0, 32.895]], "sites_fractional": [["Ga", 0.0076, 0.9989, 0.4386], ["In", 0.2003, 0.2114, 0.4534], ["Ga", 0.9634, 0.4672, 0.4406], ["In", 0.2681, 0.7532, 0.4369], ["Ga", 0.459, 0.9996, 0.4517], ["In", 0.7965, 0.2332, 0.4577], ["Ga", 0.5409, 0.5095, 0.4513], ["In", 0.76, 0.7623, 0.4464], ["As", 0.1116, 0.3637, 0.4038], ["As", 0.3697, 0.1333, 0.4052], ["As", 0.1133, 0.8611, 0.3987], ["As", 0.4049, 0.6137, 0.403], ["As", 0.6281, 0.3532, 0.4115], ["As", 0.8865, 0.1218, 0.3977], ["As", 0.6036, 0.8821, 0.4093], ["As", 0.8733, 0.6228, 0.4007], ["Ga", 0.0007, 0.2498, 0.3563], ["In", 0.2499, 0.9997, 0.3581], ["Ga", 0.9929, 0.7415, 0.3561], ["In", 0.2498, 0.4952, 0.3604], ["Ga", 0.4993, 0.2512, 0.3612], ["In", 0.7414, 0.995, 0.3592], ["Ga", 0.5029, 0.7521, 0.3587], ["In", 0.738, 0.4884, 0.3596], ["As", 0.1151, 0.125, 0.3134], ["As", 0.385, 0.375, 0.3134], ["As", 0.1151, 0.625, 0.3134], ["As", 0.385, 0.875, 0.3134], ["As", 0.6151, 0.125, 0.3134], ["As", 0.885, 0.375, 0.3134], ["As", 0.6151, 0.625, 0.3134], ["As", 0.885, 0.875, 0.3134], ["Ga", 0.0, 0.0, 0.2686], ["In", 0.25, 0.25, 0.2686], ["Ga", 0.0, 0.5, 0.2686], ["In", 0.25, 0.75, 0.2686], ["Ga", 0.5, 0.0, 0.2686], ["In", 0.75, 0.25, 0.2686], ["Ga", 0.5, 0.5, 0.2686], ["In", 0.75, 0.75, 0.2686], ["As", 0.1151, 0.375, 0.2238], ["As", 0.385, 0.125, 0.2238], ["As", 0.1151, 0.875, 0.2238], ["As", 0.385, 0.625, 0.2238], ["As", 0.6151, 0.375, 0.2238], ["As", 0.885, 0.125, 0.2238], ["As", 0.6151, 0.875, 0.2238], ["As", 0.885, 0.625, 0.2238], ["Ga", 0.0, 0.25, 0.1791], ["In", 0.25, 0.0, 0.1791], ["Ga", 0.0, 0.75, 0.1791], ["In", 0.25, 0.5, 0.1791], ["Ga", 0.5, 0.25, 0.1791], ["In", 0.75, 0.0, 0.1791], ["Ga", 0.5, 0.75, 0.1791], ["In", 0.75, 0.5, 0.1791], ["As", 0.1151, 0.125, 0.1343], ["As", 0.385, 0.375, 0.1343], ["As", 0.1151, 0.625, 0.1343], ["As", 0.385, 0.875, 0.1343], ["As", 0.6151, 0.125, 0.1343], ["As", 0.885, 0.375, 0.1343], ["As", 0.6151, 0.625, 0.1343], ["As", 0.885, 0.875, 0.1343], ["Ga", 0.9879, 0.0093, 0.0877], ["In", 0.245, 0.2554, 0.0873], ["Ga", 0.0064, 0.4915, 0.089], ["In", 0.2397, 0.7594, 0.0911], ["Ga", 0.4989, 0.0042, 0.0912], ["In", 0.7435, 0.2609, 0.0885], ["Ga", 0.5024, 0.4988, 0.0894], ["In", 0.7485, 0.754, 0.0875], ["As", 0.1156, 0.3756, 0.0372], ["As", 0.3958, 0.1351, 0.0458], ["As", 0.1102, 0.8871, 0.0439], ["As", 0.3692, 0.6162, 0.0516], ["As", 0.6257, 0.3953, 0.0399], ["As", 0.8664, 0.1352, 0.0417], ["As", 0.6075, 0.8875, 0.0445], ["As", 0.888, 0.6145, 0.0469], ["Ga", 0.9678, 0.2675, 0.9956], ["In", 0.2692, 0.9984, 0.0049], ["Ga", 0.0393, 0.712, 0.0114], ["In", 0.2673, 0.5009, 0.9942], ["Ga", 0.5145, 0.2561, 0.9997], ["In", 0.7108, 0.0314, 0.9928], ["Ga", 0.4608, 0.7647, 0.0143], ["In", 0.7674, 0.5161, 0.9884], ["Ta", 0.8409, 0.822, 0.9466], ["O", 0.4015, 0.8383, 0.7849], ["O", 0.2863, 0.7037, 0.7103], ["O", 0.162, 0.7771, 0.8072], ["O", 0.6583, 0.9789, 0.6897], ["O", 0.374, 0.428, 0.8629], ["O", 0.9859, 0.335, 0.8918], ["O", 0.2139, 0.2934, 0.7833], ["Ta", 0.0801, 0.6391, 0.8221], ["O", 0.4148, 0.3531, 0.9737], ["O", 0.7861, 0.9247, 0.8327], ["Ti", 0.7709, 0.4199, 0.7977], ["O", 0.8814, 0.3271, 0.7774], ["Ta", 0.1071, 0.544, 0.7203], ["O", 0.1558, 0.8612, 0.9326], ["O", 0.8807, 0.3765, 0.9676], ["O", 0.024, 0.1784, 0.9538], ["Ta", 0.3206, 0.8837, 0.9246], ["Ta", 0.895, 0.1733, 0.767], ["Ta", 0.0628, 0.8439, 0.566], ["O", 0.4566, 0.283, 0.5527], ["O", 0.6999, 0.7002, 0.8808], ["O", 0.7599, 0.2477, 0.9069], ["O", 0.2763, 0.6882, 0.5009], ["Ta", 0.3626, 0.5902, 0.8843], ["Ti", 0.2907, 0.9367, 0.5943], ["O", 0.2176, 0.5423, 0.7665], ["O", 0.4617, 0.4616, 0.4954], ["O", 0.1485, 0.4594, 0.6288], ["O", 0.596, 0.5654, 0.826], ["O", 0.049, 0.5737, 0.469], ["Ti", 0.3609, 0.3951, 0.5268], ["Ti", 0.8309, 0.9538, 0.5118], ["Ta", 0.6344, 0.1138, 0.7166], ["O", 0.309, 0.4986, 0.9314], ["O", 0.2207, 0.2813, 0.9374], ["O", 0.3119, 0.9087, 0.8662], ["O", 0.2822, 0.7056, 0.9132], ["O", 0.4438, 0.2369, 0.8179], ["O", 0.0309, 0.1565, 0.797], ["O", 0.7377, 0.8109, 0.5148], ["O", 0.0669, 0.543, 0.5607], ["O", 0.0322, 0.4202, 0.7137], ["Ta", 0.6414, 0.6853, 0.5299], ["Ti", 0.8406, 0.3714, 0.9093], ["O", 0.588, 0.365, 0.874], ["Ta", 0.5995, 0.7374, 0.9301], ["Ti", 0.3544, 0.3395, 0.9219], ["Ta", 0.3071, 0.5045, 0.6288], ["O", 0.3073, 0.0299, 0.9433], ["O", 0.7601, 0.7325, 0.7151], ["O", 0.4032, 0.3776, 0.641], ["O", 0.8793, 0.3771, 0.4723], ["Ta", 0.2356, 0.4184, 0.818], ["O", 0.1167, 0.8729, 0.6954], ["Ta", 0.6595, 0.0167, 0.8212], ["Ti", 0.3944, 0.1547, 0.5368], ["O", 0.7376, 0.5826, 0.5597], ["Ta", 0.968, 0.9219, 0.7079], ["O", 0.2429, 0.5847, 0.8435], ["O", 0.6313, 0.854, 0.6151], ["O", 0.8915, 0.8346, 0.8928], ["O", 0.9222, 0.8424, 0.7522], ["O", 0.0717, 0.7421, 0.5239], ["O", 0.0702, 0.6474, 0.6753], ["O", 0.5478, 0.6721, 0.5774], ["Ta", 0.5381, 0.7251, 0.8054], ["Ti", 0.6018, 0.2116, 0.9042], ["O", 0.449, 0.2255, 0.9074], ["O", 0.2375, 0.0359, 0.7965], ["O", 0.9458, 0.9436, 0.5505], ["O", 0.4746, 0.0642, 0.5022], ["O", 0.5399, 0.679, 0.9776], ["Ti", 0.1707, 0.1695, 0.8171], ["O", 0.2671, 0.5012, 0.6935], ["Ta", 0.4897, 0.7627, 0.6217], ["O", 0.4124, 0.8449, 0.5746], ["O", 0.0649, 0.6642, 0.8794], ["O", 0.079, 0.4779, 0.8202], ["Ti", 0.6494, 0.5127, 0.8754], ["O", 0.6073, 0.1685, 0.963], ["Ta", 0.2153, 0.769, 0.6671], ["O", 0.1946, 0.303, 0.8575], ["O", 0.2263, 0.4538, 0.5021], ["O", 0.3466, 0.8519, 0.6448], ["Ti", 0.3639, 0.8115, 0.5181], ["Ti", 0.8074, 0.7808, 0.8503], ["Ta", 0.1412, 0.5858, 0.5128], ["O", 0.3317, 0.0778, 0.5817], ["O", 0.7866, 0.0919, 0.5001], ["O", 0.7529, 0.6914, 0.9627], ["O", 0.4834, 0.6555, 0.7576], ["O", 0.6404, 0.3498, 0.7897], ["O", 0.353, 0.8447, 0.9848], ["O", 0.6177, 0.0932, 0.8684], ["Ti", 0.7452, 0.5448, 0.6148], ["Ti", 0.5022, 0.363, 0.8202], ["O", 0.1515, 0.6375, 0.9798], ["O", 0.0962, 0.0833, 0.4708], ["O", 0.1206, 0.1086, 0.8697], ["O", 0.3516, 0.8894, 0.4687], ["O", 0.9779, 0.7367, 0.9595], ["O", 0.2126, 0.6626, 0.6213], ["Ta", 0.3731, 0.5491, 0.738], ["O", 0.6476, 0.4384, 0.6384], ["O", 0.6821, 0.8815, 0.9386], ["O", 0.7917, 0.1146, 0.8021], ["O", 0.5049, 0.763, 0.5086], ["O", 0.917, 0.6978, 0.8217], ["O", 0.7729, 0.1774, 0.723], ["O", 0.2232, 0.8881, 0.5455], ["O", 0.965, 0.0716, 0.7247], ["O", 0.5741, 0.8827, 0.8233], ["O", 0.8978, 0.5166, 0.625], ["O", 0.5231, 0.5886, 0.9047], ["Ta", 0.8386, 0.6892, 0.7616], ["O", 0.5942, 0.0673, 0.7692], ["O", 0.7928, 0.448, 0.8535], ["O", 0.7334, 0.488, 0.9259], ["O", 0.8938, 0.906, 0.4649], ["O", 0.8654, 0.9406, 0.9812], ["O", 0.3313, 0.485, 0.5729], ["O", 0.9989, 0.7328, 0.6001], ["O", 0.6459, 0.609, 0.4781], ["Ta", 0.278, 0.8883, 0.8119], ["O", 0.8607, 0.8901, 0.6684], ["Ti", 0.5338, 0.3758, 0.6686], ["O", 0.4773, 0.8306, 0.9164], ["O", 0.433, 0.6983, 0.8458], ["Ta", 0.0963, 0.227, 0.9061], ["Ta", 0.0422, 0.5781, 0.6173], ["O", 0.7146, 0.735, 0.7968], ["O", 0.4195, 0.6221, 0.6388], ["O", 0.7929, 0.5376, 0.7625], ["O", 0.389, 0.4499, 0.7858], ["O", 0.148, 0.8971, 0.6159], ["O", 0.2937, 0.2415, 0.5071], ["O", 0.547, 0.7758, 0.6781], ["Ta", 0.6979, 0.8216, 0.6676], ["O", 0.4871, 0.4649, 0.7107], ["Ti", 0.12, 0.7148, 0.9287], ["O", 0.5546, 0.2276, 0.6882], ["O", 0.7233, 0.672, 0.6404], ["O", 0.0101, 0.6307, 0.76]]}, "definitions": "The barrier for holes is the channel's valence edge less the insulator's, and that for electrons is the insulator's conduction edge less the channel's. By our own rule, the glass's valence edge passes over one filled level for every 20 anions, which in oxides usually puts it 0.2 to 0.7 eV under the highest, and with nitrogen can put it further. Its conduction edge passes over up to as many empty levels that are spread over fewer than ten atoms.", "run_times": ["r²SCAN and HSE06 on the channel's crystal in our DFT code (8 atoms): 279 s on 16 vCPUs (AMD EPYC).", "melt, quench and vibrations of the glass with PET-MAD, 6 runs (99 atoms): 1,526 to 2,087 s each on 4 vCPUs (AMD EPYC).", "r²SCAN relaxation of the glass in our DFT code, 6 runs (99 atoms): 142 to 1,364 s each on 16 vCPUs (AMD EPYC, Intel Xeon).", "levels of the glass in our DFT code, once with HSE06 and twice with dielectric-dependent PBE0, 6 runs (99 atoms): 264 to 452 s each on 16 vCPUs (AMD EPYC, Intel Xeon).", "melt and quench of the insulator on the channel with PET-MAD, 10 runs (232 atoms): 545 to 1,376 s each on 16 vCPUs (AMD EPYC, Intel Xeon).", "r²SCAN relaxation of the stack in our DFT code, 10 runs (232 atoms): 295 to 600 s each on 16 vCPUs (AMD EPYC, Intel Xeon)."]}